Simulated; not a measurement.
{"formula": "BaMgP2O7", "space_group": "P2_1/c", "property": "Seebeck coefficient against doping and temperature", "of": {"carriers": "holes"}, "method": {"name": "Boltzmann equation at a constant relaxation time, on r²SCAN's bands with spin–orbit coupling", "program": "The DFT code and BoltzTraP2 26.3.1", "known_error": "In our only tests with gaps over 1 eV in r²SCAN, on three oxides and TiCoSb, whose gaps reach 2.2 eV, it fell short of all 14 measured coefficients, typically by a third. Our checks add no k-points between the lines that a note describes, so a value can occasionally be off by several times what they show, above all where many bands cross near an edge, as in a supercell."}, "notes": ["Each mass is that of one parabolic band with as many holes and the same conductivity or Seebeck coefficient.", "The values without an axis are for grains of all orientations side by side. In so low a symmetry the axes are the conductivity's principal ones, which are found anew at each doping and temperature.", "While one sign of carrier conducts, the coefficient depends on how the relaxation time changes with energy, and not on its length. The second set of values has scattering in proportion to the density of states, which in doped crystals missed measurements by more, nearly always falling short, and sometimes had the wrong sign.", "Doping only moves the Fermi level in the static crystal's bands, which is crude at 10²¹ per cm³. Phonon drag and polarons are left out, and whether the crystal can be so doped or so heated isn't calculated.", "The remaining notes are on the crystal's structure and ground state.", "The gap in r²SCAN is typically 20 to 30% too narrow, by our tests."], "caution": "Some of these results are doubtful; see the notes after them.", "structure": {"cell": {"a": 5.494, "b": 8.567, "c": 13.722, "beta": 112.14}, "sites": [["Ba", "4e", 0.0569, 0.3737, 0.2967], ["Mg", "4e", 0.3339, 0.1643, 0.1243], ["P", "4e", 0.3047, 0.6848, 0.5182], ["P", "4e", 0.3978, 0.5615, 0.1683], ["O", "4e", 0.0664, 0.655, 0.4189], ["O", "4e", 0.2543, 0.6423, 0.0554], ["O", "4e", 0.2934, 0.6353, 0.2471], ["O", "4e", 0.3094, 0.0978, 0.2917], ["O", "4e", 0.3266, 0.5774, 0.6095], ["O", "4e", 0.3244, 0.1084, 0.6531], ["O", "4e", 0.4385, 0.1888, 0.9997]], "relaxed_in": "r²SCAN", "starting_structure": "a measured one from the Crystallography Open Database"}, "values": {"net_doping_per_cm3": [1e+18, 1e+19, 1e+20, 1e+21], "seebeck_coefficient_microvolt_per_K": {"300 K": [753, 554, 356, 155], "600 K": [811, 613, 414, 217], "900 K": [846, 648, 449, 252]}, "seebeck_coefficient_with_scattering_by_density_of_states_microvolt_per_K": {"300 K": [739, 541, 343, 146], "600 K": [804, 605, 407, 210], "900 K": [841, 642, 444, 247]}, "seebeck_coefficient_by_axis_microvolt_per_K": {"best conducting": {"300 K": [751, 552, 353, 146], "600 K": [784, 586, 387, 185], "900 K": [812, 614, 415, 215]}, "second": {"300 K": [766, 568, 371, 191], "600 K": [869, 671, 473, 278], "900 K": [890, 692, 494, 294]}, "third": {"300 K": [735, 536, 341, 172], "600 K": [852, 654, 456, 266], "900 K": [903, 705, 507, 311]}}, "conductivity_over_relaxation_time_1e18_per_ohm_m_s": {"300 K": [0.0018, 0.018, 0.18, 1.6], "600 K": [0.0012, 0.012, 0.12, 1.1], "900 K": [0.00094, 0.0094, 0.093, 0.89]}, "conductivity_over_relaxation_time_by_axis_1e18_per_ohm_m_s": {"best conducting": {"300 K": [0.0041, 0.041, 0.41, 3.7], "600 K": [0.0024, 0.024, 0.24, 2.2], "900 K": [0.0016, 0.016, 0.16, 1.5]}, "second": {"300 K": [0.001, 0.01, 0.099, 0.87], "600 K": [0.00095, 0.0095, 0.095, 0.94], "900 K": [0.00094, 0.0094, 0.094, 0.94]}, "third": {"300 K": [0.00033, 0.0033, 0.032, 0.25], "600 K": [0.00025, 0.0025, 0.025, 0.24], "900 K": [0.00024, 0.0024, 0.024, 0.24]}}, "fermi_level_below_the_valence_band_top_eV": {"300 K": [-0.18, -0.12, -0.06, 0.01], "600 K": [-0.4, -0.28, -0.16, -0.04], "900 K": [-0.64, -0.46, -0.28, -0.1]}, "conductivity_mass_in_electron_masses": {"300 K": [15, 15, 16, 17], "600 K": [23, 23, 23, 25], "900 K": [30, 30, 30, 32]}, "seebeck_mass_in_electron_masses": {"300 K": [7.5, 7.4, 7.4, 6.4], "600 K": [5.8, 5.8, 5.8, 5.6], "900 K": [5.1, 5.1, 5.1, 4.9]}, "highest_power_factor_over_relaxation_time_1e10_W_per_m_K2_s": {"300 K": 4.1, "600 K": 5.2, "900 K": 5.6}, "doping_at_that_power_factor_per_cm3": {"300 K": 7e+20, "600 K": 1e+21, "900 K": 1e+21}, "seebeck_coefficient_at_that_power_factor_microvolt_per_K": {"300 K": 189, "600 K": 217, "900 K": 252}, "gap_of_these_bands_eV": 6.18}, "ground_state": {"method": "r²SCAN", "program": "dft", "energy_above_hull_meV_per_atom": 0, "magnetic_order": "none"}, "notes_on_the_results": {"notes": ["The holes are so heavy that they may hop rather than move in bands, which the calculation assumes.", "The bands have a gap of 6.18 eV, against a gap of 6.18 eV without spin–orbit coupling.", "The sums count the calculated bands' states within 1.2 eV of the band edges, with BoltzTraP2's limit on the Fermi function's argument (fd._FD_XMAX) set to 60. For the second set, our script finds the mean squared velocity at each energy in bins of 0.005 meV, on up to eight randomly shifted k-meshes.", "BoltzTraP2 interpolated the bands from 520 k-points that symmetry leaves distinct, and misses further points near the edges by about 1 meV. The crystal's lattice planes lie up to 12.7 Å apart, so each k-point near a band edge was put on a line of 16 across the zone, at right angles to those planes. As a check, the sums were repeated with lines of half as many, and with a Fourier series that is smoother from one line to the next, each time with other random shifts. That changes the given tables of Seebeck coefficients and conductivities by 4% or less, with a coefficient's size taken as at least 86 μV/K and at most 500.", "The highest power factor is sought among the dopings of 10¹⁷ to 10²¹ per cm³ that give the coefficient the carriers' own sign, and leave the Fermi level within 0.5 eV of the gap. At 600 and 900 K it is still rising at one of those limits."]}, "run_times": {"this_property": ["r²SCAN+SOC single point with band energies, 3 runs (44 atoms, 20 k-points): from 73 s (bands at 22 k-points) to 3.6 min (bands at 65 k-points) on 16 vCPUs (Intel Xeon), summing to 7.2 min.", "r²SCAN+SOC single point with band energies, 3 runs (44 atoms, 20 k-points): from 7.9 min (bands at 140 k-points) to 8.4 min (bands at 139 k-points) on 16 vCPUs (Intel Xeon), summing to 24 min.", "BoltzTraP2, band interpolation and Boltzmann transport, 3 runs (44 atoms, 27 bands): from 22 s (264 irreducible k-points) to 31 s (520 irreducible k-points) on 4 vCPUs (AMD EPYC), summing to 80 s.", "Together these used 8.5 vCPU-hours."]}}